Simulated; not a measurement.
{"material": "Two layers of GaSe-type InS, antiparallel", "series": ["One layer on GaSe-type InS, antiparallel, on a common lattice: the upper layer changes", "GaSe-type InS on one layer, antiparallel, on a common lattice: the lower layer changes", "Bilayers of one compound, of GaSe's type, with a centre of inversion: the compound changes"], "method": "Plane-wave PAW DFT in VASP, with static nuclei and a dipole correction, for a free-standing stack. It's relaxed in r²SCAN+rVV10 at 380 eV and 12×12 k-points, and again in each of rev-vdW-DF2, optB86b-vdW and LDA, on that method's own lattice. The lattice is the lone layer's. HSE06-D3(BJ) gives single points on the r²SCAN+rVV10 structures, at 350 eV and 6×6 k-points. Levels are generalised Kohn–Sham ones, on the mesh and the lines of symmetry, or for HSE06 on its mesh and at the main method's edges and valleys. Spin–orbit coupling is left out unless it's named, and starts with spin were tried in r²SCAN+rVV10. Each layer's type of structure is assumed, and it may never have been made in that form. The whole upper layer is shifted along the cell's long diagonal, and at each shift only its mean place in the plane is held. Each stacking keeps its symmetry, which in the hollows is threefold. Barriers and stresses are read from a Fourier series through those energies and slopes. Real bilayers switch by moving their walls, so the barrier gives no coercive field. The FFT grids are set by hand, so that compared runs share them, and VASP warns wherever one is under its accurate size.", "definitions": "In the eclipsed stacking the facing anions lie over each other, and the hollow ones are a third and two thirds of the cell's long diagonal from it. A stacking's letters are its planes' sites from the bottom, with capitals for the anions and a space between layers. Two layers are parallel if the sites run the same way from the first plane of each to its second. The binding energy is against the layers alone on the same lattice, per area of one interface, and a spacing is between the facing planes of atoms.", "known_errors": ["Against measurements, r²SCAN+rVV10's mean absolute error, as a share of their mean, is 16% for the steps of BN's and four dichalcogenides' parallel stacks of 2 to 6 layers (chiefly Wang et al., arXiv:2108.07659, and Cao et al., arXiv:2407.20303; 14 values, mostly too low; 18% in changes between like cases, with 13 of 16 the right way; mark met); 2.8% for a BN bilayer's steps up to 1.7 GPa (arXiv:2609.30491; 5 values, mostly too high; 13% in changes between like cases, with 10 of 10 the right way; mark met); 6% for the splittings at K between the layers of WSe₂ (2 values; 36% in changes between like cases, with 1 of 1 the right way; mark met); 7% for bilayers' shear modes (10 values, mostly too low; 29% in changes between like cases, with 4 of 4 the right way; mark met); 6% for their breathing modes (7 values, mostly too low; 48% in changes between like cases, with 5 of 5 the right way; mark met); 51% for a shear wall's width in WS₂ (Weston et al., arXiv:1911.12664, who don't define it; 1 value, too high; mark missed); 0.3% for hexagonal layers' lattice constants, against their bulk crystals' (11 values, mostly too high; 2.2% in changes between like cases, with 53 of 53 the right way; mark met); 1.6% for the distances between layers' middles, against their bulk crystals' (13 values, mostly too high; 3.4% in changes between like cases, with 67 of 67 the right way; mark met). The marks are our own, and were set beforehand.", "Barriers and binding energies weren't checked against measurements. In an early sample of these bilayers, the bridge's energy differs from the RPA's by 6% (40 cases, and 30% at worst) in r²SCAN+rVV10, and by 77% (40 cases, mostly above, and 124% at worst) in HSE06-D3(BJ). Neither the RPA nor HSE06-D3(BJ) has its own spacings, on which that energy depends steeply.", "The LDA has no long-range dispersion. Its binding energies in an early sample of bilayers differ from r²SCAN+rVV10's by 34% (144 cases, mostly below, and 50% at worst).", "In an early sample, Quantum ESPRESSO differs from VASP by 7% (47 cases, mostly below, and at worst −9.9 against +1.9 mV) in the step, and 11% (56 cases, mostly below, and 18% at worst) in the bridge's energy. Each such percentage is the sum of the differences' sizes over the sum of the values'. A later case can differ by more than the sample's worst.", "A Janus layer's own step differs between the codes through Quantum ESPRESSO's potentials, which were made for PBE. In one MoSSe layer its step is 11% under VASP's with PseudoDojo's and 5% over with SG15's, while harder potentials move VASP's by under 2%.", "Band edges and gaps weren't checked against measurements. These methods' gaps, HSE06's included, are usually under a free layer's quasiparticle gap."], "layers_from_the_bottom": [{"layer": "GaSe-type InS", "structure": "of GaSe's type", "r²SCAN+rVV10": {"own_lattice_constant_A": 3.856, "strain_percent": 0.0, "size_of_its_own_step_V": 0.0}}], "symmetry": "The pair has a centre of inversion at every shift, so no stacking has a dipole, and it isn't a sliding ferroelectric.", "lattice_constant_A": {"r²SCAN+rVV10": 3.856, "rev-vdW-DF2": 3.88, "optB86b-vdW": 3.868, "LDA": 3.804}, "binding_energy_in_the_lower_hollow_meV_per_A2": {"r²SCAN+rVV10": 15.19, "LDA": 9.55}, "stackings": {"first hollow": {"sites": "AbbA BaaB", "spacing_A": {"r²SCAN+rVV10": 3.043, "rev-vdW-DF2": 2.981, "optB86b-vdW": 2.979, "LDA": 2.858}, "upward_force_left_on_the_upper_layer_eV_per_A_per_cell": {"HSE06-D3(BJ)": -0.078}, "shear_mode_of_rigid_layers_per_cm": {"r²SCAN+rVV10": 14.8, "rev-vdW-DF2": 14.2, "optB86b-vdW": 14.4, "LDA": 15.1}, "breathing_mode_of_rigid_layers_per_cm": {"r²SCAN+rVV10": 27.6, "rev-vdW-DF2": 27.6, "optB86b-vdW": 27.9, "LDA": 29.2}, "gap_eV": {"r²SCAN+rVV10": 1.88, "rev-vdW-DF2": 1.307, "rev-vdW-DF2 with spin–orbit coupling": 1.307, "optB86b-vdW": 1.386, "LDA": 1.445, "HSE06": 2.315}, "valence_and_conduction_edges_against_the_vacuum_above_eV": {"r²SCAN+rVV10": [-6.401, -4.521], "rev-vdW-DF2": [-6.324, -5.017], "rev-vdW-DF2 with spin–orbit coupling": [-6.321, -5.014], "optB86b-vdW": [-6.306, -4.92], "LDA": [-6.269, -4.825], "HSE06": [-6.686, -4.371]}, "their_places": {"r²SCAN+rVV10": ["0.18 of the way from Γ to K, with 50% and 50% on the layers from the bottom", "Γ, with 50% and 50% on the layers from the bottom"], "rev-vdW-DF2 with spin–orbit coupling": ["0.19 of the way from Γ to K, with 50% and 50% on the layers from the bottom", "Γ, with 50% and 50% on the layers from the bottom"], "HSE06": ["0.18 of the way from Γ to K, with 50% and 50% on the layers from the bottom", "Γ, with 50% and 50% on the layers from the bottom"]}}, "second hollow": {"sites": "AbbA CbbC", "energy_over_the_first_hollow_meV_per_cell": {"r²SCAN+rVV10": 4.9, "optB86b-vdW": -2.49, "LDA": -1.09, "HSE06-D3(BJ)": -1.69}, "spacing_A": {"r²SCAN+rVV10": 2.995, "rev-vdW-DF2": 2.877, "optB86b-vdW": 2.911, "LDA": 2.736}, "upward_force_left_on_the_upper_layer_eV_per_A_per_cell": {"HSE06-D3(BJ)": -0.07}, "shear_mode_of_rigid_layers_per_cm": {"r²SCAN+rVV10": 15.1, "rev-vdW-DF2": 16.3, "optB86b-vdW": 15.7, "LDA": 17.8}, "breathing_mode_of_rigid_layers_per_cm": {"r²SCAN+rVV10": 25.2, "rev-vdW-DF2": 25.7, "optB86b-vdW": 25.0, "LDA": 25.9}, "gap_eV": {"r²SCAN+rVV10": 1.841, "rev-vdW-DF2": 1.253, "rev-vdW-DF2 with spin–orbit coupling": 1.253, "optB86b-vdW": 1.345, "LDA": 1.369, "HSE06": 2.278}, "valence_and_conduction_edges_against_the_vacuum_above_eV": {"r²SCAN+rVV10": [-6.374, -4.533], "rev-vdW-DF2": [-6.281, -5.029], "rev-vdW-DF2 with spin–orbit coupling": [-6.279, -5.026], "optB86b-vdW": [-6.273, -4.928], "LDA": [-6.207, -4.838], "HSE06": [-6.658, -4.38]}, "their_places": {"r²SCAN+rVV10": ["0.18 of the way from Γ to K, with 50% and 50% on the layers from the bottom", "Γ, with 50% and 50% on the layers from the bottom"], "rev-vdW-DF2 with spin–orbit coupling": ["0.19 of the way from Γ to K, with 50% and 50% on the layers from the bottom", "Γ, with 50% and 50% on the layers from the bottom"], "HSE06": ["0.18 of the way from Γ to K, with 50% and 50% on the layers from the bottom", "Γ, with 50% and 50% on the layers from the bottom"]}}, "bridge": {"sites": "midway between the hollows", "energy_over_the_first_hollow_meV_per_cell": {"r²SCAN+rVV10": 20.95, "LDA": 18.88, "HSE06-D3(BJ)": 25.69}, "spacing_A": {"r²SCAN+rVV10": 3.158, "LDA": 2.962}, "upward_force_left_on_the_upper_layer_eV_per_A_per_cell": {"HSE06-D3(BJ)": -0.073}}, "eclipsed": {"sites": "AbbA AccA", "energy_over_the_first_hollow_meV_per_cell": {"r²SCAN+rVV10": 85.47, "optB86b-vdW": 86.36, "LDA": 72.32, "HSE06-D3(BJ)": 121.79}, "spacing_A": {"r²SCAN+rVV10": 3.762, "rev-vdW-DF2": 3.676, "optB86b-vdW": 3.661, "LDA": 3.6}, "upward_force_left_on_the_upper_layer_eV_per_A_per_cell": {"HSE06-D3(BJ)": -0.066}}}, "sliding_between_the_hollows": {"methods_agree_on_the_lower_hollow": "no", "barrier_from_the_lower_hollow_meV_per_cell": {"r²SCAN+rVV10": 21.17, "LDA": 20.1}, "barrier_from_the_lower_hollow_meV_per_A2": {"r²SCAN+rVV10": 1.644, "LDA": 1.604}, "barrier_from_the_higher_hollow_meV_per_cell": {"r²SCAN+rVV10": 16.27, "LDA": 19.01}, "largest_shear_stress_out_of_the_lower_hollow_MPa": {"r²SCAN+rVV10": 343.0, "optB86b-vdW": 365.0, "LDA": 404.0}}, "r²SCAN+rVV10_along_the_long_diagonal": {"shift_from_the_eclipsed_stacking_A": [0.0, 1.113, 2.226, 2.783, 3.339, 3.896, 4.452, 5.565], "energy_meV_per_cell": [85.47, 54.99, 0.0, 10.82, 20.95, 15.14, 4.9, 57.1], "spacing_A": [3.762, 3.435, 3.043, 3.103, 3.158, 3.085, 2.995, 3.447]}, "r²SCAN+rVV10_structure_in_the_first_hollow": {"cell_A": [[3.3392, -1.9279, 0.0], [3.3392, 1.9279, 0.0], [0.0, 0.0, 28.0]], "fractional_positions": {"S": "0.0000 0.0000 0.2615; 0.0000 0.0000 0.4457; 0.3333 0.3333 0.5543; 0.3333 0.3333 0.7385", "In": "0.3333 0.3333 0.3038; 0.3333 0.3333 0.4035; 0.0000 0.0000 0.5965; 0.0000 0.0000 0.6962"}}, "run_times": ["r²SCAN+rVV10 relaxation in VASP, 6 runs (4 to 8 atoms): 74 to 1,171 s each on 8 vCPUs (AMD EPYC, Intel Xeon).", "r²SCAN+rVV10 relaxation in VASP, 5 runs (8 atoms): 601 to 1,126 s each on 16 vCPUs (AMD EPYC, Intel Xeon).", "r²SCAN+rVV10 single point and bands in VASP, 2 runs (8 atoms): 215 to 233 s each on 16 vCPUs (AMD EPYC).", "r²SCAN+rVV10 single points in VASP, 2 runs (8 atoms): 957 to 1,924 s each on 8 vCPUs (AMD EPYC).", "rev-vdW-DF2 relaxation in VASP, 10 runs (4 to 8 atoms): 79 to 963 s each on 8 vCPUs (AMD EPYC, Intel Xeon).", "rev-vdW-DF2 single point and bands in VASP, 2 runs (8 atoms): 85 to 123 s each on 16 vCPUs (AMD EPYC).", "rev-vdW-DF2 single point and bands with spin–orbit coupling in VASP, 2 runs (8 atoms): 258 to 300 s each on 32 vCPUs (AMD EPYC).", "rev-vdW-DF2 single points in VASP, 2 runs (8 atoms): 450 to 514 s each on 8 vCPUs (AMD EPYC, Intel Xeon).", "optB86b-vdW relaxation in VASP, 10 runs (4 to 8 atoms): 85 to 925 s each on 8 vCPUs (AMD EPYC).", "optB86b-vdW single point and bands in VASP, 2 runs (8 atoms): 97 to 108 s each on 16 vCPUs (AMD EPYC, Intel Xeon).", "optB86b-vdW single points in VASP, 2 runs (8 atoms): 424 to 446 s each on 8 vCPUs (Intel Xeon).", "LDA relaxation in VASP, 10 runs (4 to 8 atoms): 36 to 764 s each on 8 vCPUs (AMD EPYC).", "LDA single point and bands in VASP, 2 runs (8 atoms): 95 to 103 s each on 16 vCPUs (AMD EPYC).", "LDA single points in VASP, 2 runs (8 atoms): 343 to 417 s each on 8 vCPUs (AMD EPYC, Intel Xeon).", "HSE06-D3(BJ) single point in VASP, 4 runs (8 atoms): 450 to 822 s each on 32 vCPUs (AMD EPYC).", "r²SCAN+rVV10 single points with spin in VASP, 2 runs (8 atoms): 683 to 868 s each on 8 vCPUs (AMD EPYC).", "r²SCAN+rVV10 single points of the layers, together and alone, in VASP, 2 runs (8 atoms): 281 to 362 s each on 8 vCPUs (AMD EPYC).", "r²SCAN+rVV10 relaxation in VASP (8 atoms): 687 s on 32 vCPUs (AMD EPYC)."]}